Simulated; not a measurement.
{"formula": "ZnInGaTe2Se2", "space_group": "P1", "property": "band gap under pressure", "method": {"name": "r²SCAN+rVV10, from cells of slightly less and more volume with the shape and atoms relaxed, at 0 K", "program": "dft", "known_error": "In our tests of r²SCAN on nine mostly stiff crystals without moments, the gap's dE/d ln V was on average 1.0 eV from the measured one and its dE/dP 7 meV per GPa, though a soft crystal's error per GPa can be many times that."}, "notes": ["The slopes leave out spin–orbit coupling, which can change them.", "The remaining notes are on the crystal's structure and ground state.", "The gap in r²SCAN+rVV10 is typically 20 to 30% too narrow, by our tests.", "With spin–orbit coupling a gap in r²SCAN+rVV10 is usually too narrow, so it needn't be nearer the real one than the gap without."], "values": {"gap_slope_with_pressure_meV_per_GPa": 75.4, "gap_slope_with_log_volume_eV": -2.75, "least_direct_gap_slope_with_log_volume_eV": -2.75, "hydrostatic_bulk_modulus_GPa": 36.4}, "structure": {"cell": {"a": 5.882, "b": 5.954, "c": 7.055, "alpha": 113.91, "beta": 114.61, "gamma": 89.97}, "sites": [["Zn", "1a", 0, 0, 0], ["In", "1a", 0.5017, 0.4669, 0.0059], ["Ga", "1a", 0.7282, 0.2311, 0.5031], ["Te", "1a", 0.1091, 0.6143, 0.7198], ["Te", "1a", 0.9141, 0.8721, 0.2844], ["Se", "1a", 0.364, 0.3589, 0.2714], ["Se", "1a", 0.6174, 0.0844, 0.7354]], "relaxed_in": "r²SCAN+rVV10", "starting_structure": "a calculated one from the Open Quantum Materials Database"}, "ground_state": {"method": "r²SCAN+rVV10", "program": "dft", "energy_above_hull_meV_per_atom": 28, "band_gap_eV": 1.52, "band_gap_with_spin_orbit_eV": 1.36, "magnetic_order": "none"}, "notes_on_the_results": {"notes": ["With 2% less and more volume (steps of 0.02 in ln V), and the shape and atoms relaxed, the pressure changes by +0.76 and −0.70 GPa, which is a bulk modulus of 36.4 GPa. Each 1% of volume changes a by 0.36%, b by 0.39% and c by 0.24%, and the angles too.", "The r²SCAN+rVV10 gap changes by +54 meV when squeezed and by −56 meV when stretched, so dE/d ln V is −2.75 eV and dE/dP is 75.4 meV per GPa.", "The gap stays direct, so the least direct gap has nearly the same slope."]}, "run_times": {"this_property": ["r²SCAN+rVV10 relaxation in a fixed cell, 9 runs (7 atoms, 240 k-points): from 31 s (1 step) to 88 s (5 steps) on 16 vCPUs, summing to 8.2 min.", "r²SCAN+rVV10 single point with band energies, 3 runs (7 atoms, 4×4×4 k-mesh, bands at 96 k-points): 7 to 19 s each on 16 vCPUs, summing to 41 s.", "Together these used 2.4 vCPU-hours."]}}